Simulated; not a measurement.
{"formula": "SrZnSb2", "space_group": "I4/mmm", "property": "plasma frequency and Fermi velocity", "method": {"name": "r²SCAN+rVV10", "program": "The DFT code and BoltzTraP2 26.3.1", "known_error": "In our tests on 28 metals, its plasma frequencies missed the measured ones by 13% in the median and were mostly too high, most of all in the magnets Fe and FeSn, at 1.7 and 2.6 times the measured."}, "notes": ["The sums over the Fermi surface are at 300 K, without spin–orbit coupling. The plasma frequency is Drude's, unscreened. All electrons are taken to have one mean free path λ, which isn't calculated. Correlations that make electrons heavier are left out."], "caution": "Some of these results are doubtful; see the notes after them.", "values": {"plasma_frequency_eV": 3.51, "rms_fermi_velocity_1e5_m_per_s": 9.59, "resistivity_times_mean_free_path_1e-16_ohm_m2": 47.0, "lowest_plasma_frequency_eV": 0.64, "highest_plasma_frequency_eV": 4.28, "resistivity_times_mean_free_path_along_best_axis_1e-16_ohm_m2": 32.8, "resistivity_times_mean_free_path_along_worst_axis_1e-16_ohm_m2": 343}, "structure": {"cell": {"a": 4.376, "c": 22.917}, "sites": [["Sr", "4e", 0, 0, 0.1151], ["Zn", "4d", 0, 0.5, 0.25], ["Sb", "4c", 0, 0.5, 0], ["Sb", "4e", 0, 0, 0.3223]], "relaxed_in": "r²SCAN+rVV10", "starting_structure": "a calculated one from the Alexandria database"}, "ground_state": {"method": "r²SCAN+rVV10", "program": "dft", "energy_above_hull_meV_per_atom": 5, "magnetic_order": "none"}, "notes_on_the_results": {"notes": ["The plasma frequency is 4.28 eV in the ab plane and 0.64 along c, with a root mean square of 3.51. On their own k-mesh, these sums have 0.14 states per eV and atom at the Fermi level.", "The resistivity times λ is 32.8 × 10⁻¹⁶ Ω m² in the ab plane and 343 along c, with a harmonic mean of 47.0.", "These figures aren't quite converged: between the two densest k-meshes that were used, the lowest, the middle and the highest plasma frequency differ by 0.06, 0.16 and 0.16 eV, and their root mean square by 3%.", "A check of the slopes at some points suggests that the interpolation makes the plasma frequency about 3% too low.", "The remaining notes are on the crystal's structure and ground state.", "The crystal lies 5 meV per atom above another structure of this formula, a measured one (COD 7221192) in space group Pnma."]}, "run_times": {"this_property": ["r²SCAN+rVV10 single point with band energies (8 atoms, 243 k-points, bands at 45 k-points): 20 s on 4 vCPUs (Intel Xeon).", "r²SCAN+rVV10 single point with band energies, 17 runs (8 atoms, 243 k-points): from 6 s (bands at 244 k-points) to 72 s (bands at 2,322 k-points) on 16 vCPUs, summing to 7.8 min.", "BoltzTraP2, band interpolation and Boltzmann transport, 5 runs (8 atoms, 3 bands): from 5 s (45 irreducible k-points) to 36 s (1,624 irreducible k-points) on 4 vCPUs (AMD EPYC), summing to 67 s.", "BoltzTraP2, band interpolation and Boltzmann transport, 2 runs (8 atoms, 3 bands): 87 s (4,645 irreducible k-points) and 14 min (13,107 irreducible k-points) on 32 vCPUs.", "Together these used 11 vCPU-hours."]}}